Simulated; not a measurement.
{"formula": "Ru2CrAl", "space_group": "Fm-3m", "property": "Bader charges", "method": {"name": "r²SCAN, with Bader's analysis of the density", "program": "our DFT code", "known_error": "In our tests on over 100 crystals, our DFT code's and VASP's mean charges of an element differed by 0.01 e in the median, and by about 0.3 e at most, in perchlorates, where our DFT code's match a calculation with all the electrons."}, "notes": ["A Bader charge is not an oxidation state: in a salt it's usually smaller, and in an alloy it also counts how the atoms share the space.", "Our own script averages the atoms' charges, and gives any maximum of the density on a bond between two like atoms of a non-metal or metalloid to those atoms.", "Electrons between the atoms, as in an electride, count as an atom's unless the density has a maximum there.", "The remaining notes are on the crystal's structure and ground state.", "r²SCAN puts the magnetic metals Cr, Fe and Co too low in energy beside many of their compounds, so one that has been made can seem unstable, most of all where that element is among its competing phases.", "r²SCAN can give a metal moments that are too large, or that the real one lacks, and can choose the wrong order."], "values": {"mean_charges_e": {"Ru": -1.45, "Cr": 0.91, "Al": 2.0}, "mean_basin_volumes_Å3": {"Ru": 18.9, "Cr": 9.5, "Al": 5.1}}, "structure": {"cell": {"a": 5.938}, "sites": [["Ru", "8c", 0.25, 0.25, 0.25], ["Cr", "4a", 0, 0, 0], ["Al", "4b", 0.5, 0.5, 0.5]], "relaxed_in": "r²SCAN", "starting_structure": "a calculated one from the Open Quantum Materials Database"}, "ground_state": {"method": "r²SCAN", "program": "our DFT code", "energy_above_hull_meV_per_atom": 6, "magnetic_order": "antiferromagnetic"}, "notes_on_the_results": {"notes": ["The remaining notes are on the crystal's structure and ground state.", "The crystal lies 6 meV per atom above another structure of this formula, one from OQMD in space group P4/mmm."]}, "run_times": {"this_property": ["Our DFT code, r²SCAN single point with Bader charges (16 atoms, 1,024 k-points, spin-polarised): 44 s on 16 vCPUs (AMD EPYC)."]}}